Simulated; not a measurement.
{"formula": "CrNb2O6", "space_group": "C2/c", "property": "band gap", "method": {"name": "HSE06, without phonons or spin–orbit coupling", "program": "dft", "known_error": "In our tests on 44 magnetic insulators of 3d metals, HSE06 missed the measured gap, mostly an edge of absorption, by 0.7 eV on average, and was usually too wide."}, "notes": ["Whether the gap is direct is judged in the zone of the magnetic cell, which is twice as large as the crystal's primitive cell and folds its bands.", "Excitations within a partly filled d shell can absorb light far below this gap.", "The remaining notes are on the crystal's structure and ground state.", "r²SCAN+U can choose the wrong magnetic order, or give one to a crystal that really has none."], "caution": "The crystal's structure or ground state is in some doubt; see the notes after the results.", "values": {"band_gap_eV": 2.76, "gap_type": "indirect", "least_direct_gap_eV": 2.79, "sizes_of_the_largest_moments_within_atomic_spheres_μB": {"Cr": 2.98}}, "structure": {"cell": {"a": 17.575, "b": 4.744, "c": 5.741, "beta": 99.62}, "sites": [["Cr", "4e", 0, 0.004, 0.25], ["Nb", "8f", 0.1712, 0.249, 0.6391], ["O", "8f", 0.0776, 0.0493, 0.5381], ["O", "8f", 0.1403, 0.4801, 0.8587], ["O", "8f", 0.2231, 0.0411, 0.3514]], "relaxed_in": "r²SCAN+U (U = 1 eV on Cr)", "starting_structure": "a calculated one from the Open Quantum Materials Database"}, "ground_state": {"method": "r²SCAN+U", "program": "dft", "energy_above_hull_meV_per_atom": 50, "band_gap_eV": 1.79, "magnetic_order": "antiferromagnetic"}, "notes_on_the_results": {"notes": ["The remaining notes are on the crystal's structure and ground state.", "Another structure of this formula, one built by analogy with a form of CrTa₂O₆, in space group P4_2/mnm, lies 46 meV per atom below the crystal."]}, "run_times": {"this_property": ["HSE06 single point with band energies (36 atoms, 20 k-points, bands at 8 k-points, spin-polarised): 67 s on 32 vCPUs (AMD EPYC)."]}}